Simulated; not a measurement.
{"formula": "CaLa5Mg6", "space_group": "Cmmm", "property": "relaxed structure and formation energy", "method": {"name": "r²SCAN", "program": "dft", "known_error": "On alloys and other crystals with few anions or none in our tests, it missed measured formation enthalpies by 0.05 eV per atom and volumes by 1.5% on average. Its competing phases and elements may have used any of our builds. Put on one zero, their energies agreed within 0.13 meV per atom in nine of ten, but about one magnetic run in fifty ended in another state."}, "notes": ["A learned potential took the relaxation's first steps, and DFT finished it. No distortion of lower symmetry was looked for, except any that an order of spins or orbitals brings, so the crystal may be unstable against one.", "The hull is built from a list of measured and predicted phases of these elements, in the same method. Most of those were relaxed by a learned potential and then loosely by DFT, which in a few left the potential's cell as it was.", "The states at the Fermi level are averaged over about 0.1 eV.", "A label such as La1 counts that element's sites, in the structure's order.", "The formation energy is relative to fcc Ca, double hcp La and hcp Mg.", "Our list of phases has no other structure of this formula, so none was compared."], "caution": "Some of these results are doubtful; see the notes after them.", "values": {"formation_energy_eV_per_atom": -0.113, "energy_above_hull_meV_per_atom": 10, "cohesive_energy_eV_per_atom": 2.78, "band_gap_eV": 0.0, "states_at_fermi_level_per_eV_per_atom": 1.0, "unenhanced_sommerfeld_coefficient_mJ_per_K2_per_mol_of_atoms": 2.35, "density_g_per_cm3": 3.86, "volume_Å3_per_atom": 31.59, "magnetic_order": "ferrimagnetic", "kind_of_order_is_decided_in_this_method": false, "net_moment_μB_per_formula_unit": 0.38, "dimensions_of_bonding": 3, "is_polar": false, "nearest_neighbours_Å": {"Ca–Mg": 3.42, "La–Mg": 3.43}, "neighbours": {"Ca": "8 Mg (4 at 3.42 and 4 at 3.46 Å) and 6 La (4 at 3.96 and 2 at 4.00 Å)", "La1": "8 Mg at 3.44 Å, 2 Ca at 4.00 Å and 4 La at 4.02 Å", "La2": "8 Mg (6 at 3.44 and 2 at 3.46 Å), 2 Ca at 3.96 Å and 4 La (2 at 3.99 and 2 at 4.00 Å)", "La3": "8 Mg (2 at 3.43, 4 at 3.46 and 2 at 3.49 Å) and 6 La (2 at 3.89, 2 at 4.00 and 2 at 4.02 Å)", "Mg1": "6 La (4 at 3.44 and 2 at 3.49 Å) and 2 Ca at 3.46 Å", "Mg2": "1 Ca at 3.42 Å and 7 La (1 at 3.43, 3 at 3.44 and 3 at 3.46 Å)"}, "shortest_distances_of_other_pairs_Å": {"Mg–Mg": 3.96}, "lowest_mixture_of_other_formulas": [{"formula": "LaMg", "space_group": "Pm-3m", "share_of_atoms": 0.667, "formation_energy_eV_per_atom": -0.125, "structure_is_from": "the Materials Project"}, {"formula": "CaLaMg2", "space_group": "Fm-3m", "share_of_atoms": 0.333, "formation_energy_eV_per_atom": -0.12, "structure_is_from": "the Materials Project"}], "energy_above_that_mixture_meV_per_atom": 10}, "structure": {"cell": {"a": 5.621, "b": 16.846, "c": 8.006}, "sites": [["Ca", "2a", 0, 0, 0], ["La", "2d", 0, 0, 0.5], ["La", "4i", 0, 0.3341, 0], ["La", "4j", 0, 0.3297, 0.5], ["Mg", "4l", 0, 0.5, 0.2513], ["Mg", "8n", 0, 0.1654, 0.2473]], "relaxed_in": "r²SCAN", "before_relaxation": {"source": "a calculated one from the Alexandria database", "space_group": "Cmmm", "cell": {"a": 5.595, "b": 16.797, "c": 7.955}, "sites": [["Ca", "2a", 0, 0, 0], ["La", "2d", 0, 0, 0.5], ["La", "4i", 0, 0.3347, 0], ["La", "4j", 0, 0.3308, 0.5], ["Mg", "4l", 0, 0.5, 0.252], ["Mg", "8n", 0, 0.166, 0.2475]]}}, "notes_on_the_results": {"notes": ["The relaxed crystal is itself among the listed phases, one from Alexandria.", "The magnetic order is undecided, since a rougher run with opposed spins, which are slight within the atomic spheres, ended near or below parallel spins and wasn't followed up. DFT often gives a metal weak moments that the real one lacks, so this one's may not be real."]}, "run_times": {"relaxation_and_ground_state": ["The learned potential PET-MAD, first guess at the structure, which DFT may not use (12 atoms): 13 s on 4 vCPUs (AMD EPYC).", "r²SCAN single point, 3 runs (12 atoms): from 13 s (120 k-points, light settings) to 29 s (216 k-points) on 4 vCPUs (AMD EPYC), summing to 71 s.", "r²SCAN single point, 10 runs (spin-polarised): from 13 s (12 atoms, 120 k-points, light settings) to 53 s (24 atoms, 96 k-points, light settings) on 16 vCPUs (AMD EPYC), summing to 5.0 min.", "r²SCAN relaxation (12 atoms, 120 k-points, spin-polarised, 6 steps): 50 s on 16 vCPUs (AMD EPYC).", "r²SCAN single point with band energies (12 atoms, 216 k-points, bands at 118 k-points, spin-polarised): 48 s on 16 vCPUs (AMD EPYC).", "Together these used 1.9 vCPU-hours."]}}